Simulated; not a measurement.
{"formula": "CaSn2O5", "space_group": "Cmcm", "property": "band gap under pressure", "method": {"name": "r²SCAN, from cells of slightly less and more volume with the shape and atoms relaxed, at 0 K", "program": "dft", "known_error": "In our tests of r²SCAN on nine mostly stiff crystals without moments, the gap's dE/d ln V was on average 1.0 eV from the measured one and its dE/dP 7 meV per GPa, though a soft crystal's error per GPa can be many times that."}, "notes": ["The slopes leave out spin–orbit coupling, which can change them.", "The remaining notes are on the crystal's structure and ground state.", "The gap of an oxide of Zn, Cd, In or tetravalent Sn in r²SCAN is often half the real one."], "structure": {"cell": {"a": 3.946, "b": 10.77, "c": 10.73}, "sites": [["Ca", "4c", 0, 0.1931, 0.25], ["Sn", "8f", 0, 0.1321, 0.5629], ["O", "4c", 0, 0.8034, 0.25], ["O", "8f", 0, 0.0475, 0.1088], ["O", "8f", 0, 0.3068, 0.0524]], "relaxed_in": "r²SCAN", "starting_structure": "a calculated one from the Alexandria database"}, "values": {"gap_slope_with_pressure_meV_per_GPa": 51.3, "gap_slope_with_log_volume_eV": -7.34, "least_direct_gap_slope_with_log_volume_eV": -7.4, "hydrostatic_bulk_modulus_GPa": 143}, "ground_state": {"method": "r²SCAN", "program": "dft", "energy_above_hull_meV_per_atom": 98, "band_gap_eV": 2.28, "band_gap_with_spin_orbit_eV": 2.28, "magnetic_order": "none"}, "notes_on_the_results": {"notes": ["With 2% less and more volume (steps of 0.02 in ln V), and the shape and atoms relaxed, the pressure changes by +2.99 and −2.73 GPa, which is a bulk modulus of 143 GPa. Each 1% of volume changes a by 0.38%, b by 0.23% and c by 0.38%.", "The r²SCAN gap changes by +149 meV when squeezed and by −145 meV when stretched, so dE/d ln V is −7.34 eV and dE/dP is 51.3 meV per GPa.", "The least direct gap changes by +150 meV when squeezed and by −146 meV when stretched, so its dE/d ln V is −7.40 eV and its dE/dP is 51.8 meV per GPa.", "The remaining notes are on the crystal's structure and ground state.", "Another structure of this formula, one built by analogy in space group P-1, lies 29 meV per atom below the crystal."]}, "run_times": {"this_property": ["r²SCAN relaxation in a fixed cell, 6 runs (16 atoms, 180 k-points): from 11 s (3 steps) to 19 s (5 steps) on 16 vCPUs (AMD EPYC), summing to 90 s.", "r²SCAN single point with band energies, 3 runs (16 atoms, 48 k-points, bands at 32 k-points): 17 to 28 s each on 4 vCPUs, summing to 73 s.", "Together these used 29 vCPU-minutes."]}}